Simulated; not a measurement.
{"formula": "PtAgSb", "space_group": "F-43m", "property": "orbital make-up of the electronic states", "method": {"name": "r²SCAN, with Löwdin's projections of the states", "program": "our DFT code", "known_error": "In our tests on 61 crystals, our DFT code and VASP agreed within 0.05 eV on a centre and 1 point on a share nine times in ten, but another choice of orbitals often changes a share by 10 to 60% of itself, and typically moves a centre by 0.1 eV, or by 0.3 for an early metal's d and 0.7 for a metal's p."}, "notes": ["Our DFT code projects the states on free atoms' orbitals, made orthogonal by Löwdin's method, and our own script averages over energy, so counts and shares are approximate.", "A shell's centre is the mean energy of the middle 80% of its filled states, over all its element's atoms, and its marks are the means around their 10% and 90% points. Its count includes its share of the bonds, so a formally empty shell has one too.", "Energies are from the Fermi level, and states are counted down to −12 eV, or −17 for Sb 5s and Sb 5p. A shell may have gaps between its marks, so its centre is a mean and needn't be a level. Weight in a distant band can pull a mark far out, and the centre too.", "Densities of states are of both spins, and are converged to about 5%, except beside narrow peaks and in dips. Those at the Fermi level are averaged over about 0.1 eV, so beside a steep edge they take in its tail.", "The rest of the states lies in shells that aren't named, such as most elements' outer s, or in no orbital, as between the atoms. Most metals' empty p shells aren't projected on, so their neighbours' counts and shares take in part of that weight.", "These states are calculated without spin–orbit coupling, which would split Pt 5d and Sb 5p."], "values": {"filled_shells": {"Pt 5d": {"electrons_per_atom": 9.1, "centre_eV": -3.45, "lower_mark_eV": -5.5, "upper_mark_eV": -1.5}, "Ag 4d": {"electrons_per_atom": 9.8, "centre_eV": -4.58, "lower_mark_eV": -5.8, "upper_mark_eV": -2.6}, "Sb 5s": {"electrons_per_atom": 1.7, "centre_eV": -9.79, "lower_mark_eV": -11.0, "upper_mark_eV": -3.0}, "Sb 5p": {"electrons_per_atom": 3.4, "centre_eV": -3.87, "lower_mark_eV": -6.3, "upper_mark_eV": -0.6}}, "states_at_the_fermi_level_per_eV_per_atom": 0.46, "mean_states_per_eV_per_atom_in_ranges_from_the_fermi_level": {"−1.5 to 0 eV": 0.52, "−0.3 to 0 eV": 0.48, "0 to 0.3 eV": 0.45, "0 to 1.5 eV": 0.36}, "shares_at_the_fermi_level_percent": {"Sb 5p": 42, "Pt 5d": 30, "Ag 4d": 7, "Sb 5s": 6, "the rest": 15}, "states_at_the_fermi_level_per_eV_per_atom_of_its_element": {"Pt 5d": 0.41, "Ag 4d": 0.1, "Sb 5s": 0.088, "Sb 5p": 0.57}}, "structure": {"cell": {"a": 6.315}, "sites": [["Pt", "4a", 0, 0, 0], ["Ag", "4c", 0.25, 0.25, 0.25], ["Sb", "4d", 0.75, 0.75, 0.75]], "relaxed_in": "r²SCAN", "starting_structure": "a calculated one from the Alexandria database"}, "ground_state": {"method": "r²SCAN", "program": "our DFT code", "energy_above_hull_meV_per_atom": 100, "magnetic_order": "none"}, "notes_on_the_results": {"notes": ["Within 1.5 eV of the Fermi level the density of states, per eV and atom and averaged over about 0.1 eV, is highest (0.62) at the lower end of that range. Within 1.5 eV of the Fermi level it is lowest (0.21) at the upper end of that range."]}, "run_times": {"this_property": ["Our DFT code, r²SCAN single point with density of states (3 atoms, 10×10×10 k-mesh, 18×18×18 k-mesh for the density of states): 21 s on 4 vCPUs (Intel Xeon)."]}}